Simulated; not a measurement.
{"formula": "Mn5Si", "space_group": "Cmmm", "property": "relaxed structure and formation energy", "method": {"name": "r²SCAN", "program": "dft", "known_error": "On magnetic metals in our tests, it missed measured formation enthalpies by 0.08 eV per atom and volumes by 2% on average. Its competing phases and elements may have used one too. Put on one zero, their energies agreed within 0.13 meV per atom in nine of ten, but about one magnetic run in fifty ended in another state."}, "notes": ["The hull is built from a list of measured and predicted phases of these elements, in the same method. Most of those were relaxed by a learned potential and then loosely by DFT, which in a few left the potential's cell as it was.", "In our tests the cohesive energies of 22 transition metals missed by 0.4 eV per atom on average, and a compound carries its elements' errors in proportion.", "The states at the Fermi level are averaged over about 0.1 eV.", "A label such as Mn1 counts that element's sites, in the structure's order.", "The formation energy is relative to antiferromagnetic δ-Mn (lower in r²SCAN than its usual form) and diamond Si.", "r²SCAN can give a metal moments that are too large, or that the real one lacks, and can choose the wrong order.", "r²SCAN's large moments on Mn made several metals' volumes over 5% too large in our tests."], "caution": "Some of these results are doubtful; see the notes after them.", "values": {"formation_energy_eV_per_atom": -0.145, "energy_above_hull_meV_per_atom": 44, "cohesive_energy_eV_per_atom": 3.61, "band_gap_eV": 0.0, "states_at_fermi_level_per_eV_per_atom": 0.51, "unenhanced_sommerfeld_coefficient_mJ_per_K2_per_mol_of_atoms": 1.2, "density_g_per_cm3": 6.35, "volume_Å3_per_atom": 13.2, "magnetic_order": "ferrimagnetic", "kind_of_order_is_decided_in_this_method": false, "net_moment_μB_per_formula_unit": 2.09, "dimensions_of_bonding": 3, "is_polar": false, "nearest_neighbours_Å": {"Mn–Si": 2.59, "Mn–Mn": 2.6}, "neighbours": {"Mn1": "8 Mn (4 at 2.60 and 4 at 2.61 Å) and 4 Si at 2.71 Å [cuboctahedron]", "Mn2": "2 Si at 2.59 Å and 10 Mn at 2.60 to 2.71 Å [cuboctahedron]", "Mn3": "10 Mn at 2.61 to 2.71 Å and 2 Si at 2.61 Å [cuboctahedron]", "Si": "12 Mn (4 at 2.59, 4 at 2.61 and 4 at 2.71 Å) [cuboctahedron]"}, "shortest_distances_of_other_pairs_Å": {"Si–Si": 3.83}, "lowest_mixture_of_other_formulas": [{"formula": "Mn3Si", "space_group": "I4/mmm", "share_of_atoms": 0.667, "formation_energy_eV_per_atom": -0.283, "structure_is_from": "our own calculations"}, {"formula": "Mn", "share_of_atoms": 0.333}], "energy_above_that_mixture_meV_per_atom": 44}, "structure": {"cell": {"a": 3.837, "b": 10.786, "c": 3.827}, "sites": [["Mn", "2a", 0, 0, 0], ["Mn", "4i", 0, 0.3375, 0], ["Mn", "4j", 0, 0.1643, 0.5], ["Si", "2c", 0.5, 0, 0.5]], "relaxed_in": "r²SCAN", "before_relaxation": {"source": "a guess, made by putting other elements into a known structure and scaling its cell", "space_group": "Cmmm", "cell": {"a": 3.621, "b": 10.5, "c": 3.589}, "sites": [["Mn", "2a", 0, 0, 0], ["Mn", "4i", 0, 0.335, 0], ["Mn", "4j", 0, 0.1634, 0.5], ["Si", "2c", 0.5, 0, 0.5]]}}, "notes_on_the_results": {"notes": ["DFT reaches this structure both by itself and after a learned potential has taken the relaxation's first steps. No distortion of lower symmetry was looked for, except any that an order of spins or orbitals brings, so the crystal may be unstable against one.", "Another structure of this formula, one from Alexandria in space group Amm2, is level with the crystal, and has nearly the same volume.", "The magnetic order is undecided, since most of the net moment is that of Mn spins, alone or in chains or layers, on which the other spins' couplings largely cancel, and no order was obtained that differs only in that these alternate.", "A non-collinear magnetic order, of which none was calculated, is likely to be lower.", "In its magnetic order, a distortion shifts atoms by up to 0.09 Å, which is averaged out in the structure that is given."]}, "run_times": {"relaxation_and_ground_state": ["The learned potential PET-OMat, first guess at the structure, which DFT may not use (6 atoms): 6 s on 4 vCPUs (AMD EPYC).", "r²SCAN single point, 34 runs (spin-polarised): from 7 s (6 atoms, 560 k-points, light settings) to 37 s (6 atoms, 1,200 k-points) on 4 vCPUs, summing to 8.5 min.", "r²SCAN single point, 19 runs (12 atoms, spin-polarised): from 6 s (288 k-points, light settings) to 13 s (616 k-points) on 16 vCPUs (AMD EPYC), summing to 3.0 min.", "r²SCAN relaxation, 6 runs (spin-polarised): from 8 s (12 atoms, 270 k-points, 2 steps) to 18 s (6 atoms, 480 k-points, 8 steps) on 16 vCPUs (AMD EPYC), summing to 81 s.", "r²SCAN relaxation, 2 runs (6 atoms, spin-polarised): 9 s (200 k-points, 2 steps) and 25 s (216 k-points, 10 steps) on 4 vCPUs.", "r²SCAN single point with band energies (6 atoms, 1,200 k-points, bands at 436 k-points, spin-polarised): 23 s on 16 vCPUs (AMD EPYC).", "Together these used 1.9 vCPU-hours."]}}